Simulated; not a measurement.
{"title": "A matched pair for the selective deposition of Ru: Ru(EtCp)₂, with Si(nPr)(OMe)₃ as the inhibitor, on oxidised W and on SiOCH", "precursor": "Ru(EtCp)₂ [bis(ethylcyclopentadienyl)ruthenium]", "inhibitor": "Si(nPr)(OMe)₃ [trimethoxy(propyl)silane]", "co-reactant": "H₂ [hydrogen]", "series": ["Selective deposition: Ru(EtCp)₂ [bis(ethylcyclopentadienyl)ruthenium], after Si(nPr)(OMe)₃ [trimethoxy(propyl)silane], on two surfaces. The first is each member in turn, and the second is methylated amorphous SiO₂ (a model of SiOCH), with 2.8 Si–CH₃ and 1.4 OH per nm²", "Selective deposition: Ru(EtCp)₂ [bis(ethylcyclopentadienyl)ruthenium], after each inhibitor, on two surfaces. The first is amorphous WO₃ with 4.1 OH per nm² (a model of tungsten's native oxide), and the second is methylated amorphous SiO₂ (a model of SiOCH), with 2.8 Si–CH₃ and 1.4 OH per nm²"], "method": "Plane-wave PAW DFT, on periodic slabs. Learned potentials quenched any glass and proposed the poses and paths, and r²SCAN+rVV10 refined the lowest, so it gives the structures, bond lengths and charges. The other functionals' energies are single points on those structures, with hybrids only where the slab has a gap. A lower pose or path may exist, and only a few sorts of first reaction were searched. On a layer those were up to three sorts at what is left of the surface, and one attack on the inhibitor.", "known_errors": "Such calculations failed our test of whether they predict a measured selectivity. A kinetic rule, which we fixed beforehand, turned their energies into a call of growth on one surface, on the other, or with no selectivity. It was right for 22 of 50 published cases (44%), where always saying “no selectivity” is right for 25. Of the 25 selective cases it got 6 and had 3 backwards, and it called 9 of the other 25 selective. Where all the functionals agreed it was right for 19 of 38. On 24 further cases it got 11, as does that same guess. This tests the slabs, the energies and that rule together, and says nothing of any one energy's accuracy. The simpler comparisons of rates that are given here weren't tested themselves, and neither they nor the methods' agreement should be read as a forecast of whether or where a film grows. Each surface is one small, ideal patch, which is taken to stay as it is. A rate is that of the most reactive site that was found, however scarce, so a face with few such sites can seem as reactive as one with many. Steps, grain boundaries, dirt, later reactions, the precursor's decomposition in the gas and the growth of nuclei are left out, so a ratio of first steps' rates isn't a film's selectivity. This method's transition states missed our check against measurements: r²SCAN+rVV10 put 18 of 19, mostly of small molecules on silicon and metals, lower against the gas than experiments do, and was off by 0.38 eV on average (76% of their mean size, or 3.7 decades in a rate at 250 °C), and rev-vdW-DF2 by 0.30 eV (59%). A second check judged r²SCAN+rVV10's mean errors by pass marks that we fixed beforehand. Its measurements are mostly of small molecules, and its desorptions mostly of weakly bound ones, near 200 K. The 55 free-energy barriers to desorption from metals were 22% off, mostly too high, which passes, but is no better than guessing one value for all (rev-vdW-DF2 was 30% off, mostly too low, and misses). Without Au and Ag r²SCAN+rVV10's error is 32%, which would miss. The 31 on bare oxides and graphite were 18% off, which passes (rev-vdW-DF2 was 29% off, and misses). The 20 prefactors of desorption were 1.5 decades off, mostly too high, which only just passes, but is no better than guessing one value for all. The 16 free-energy barriers to a first reaction on metals were 26% off, mostly too low, which misses (rev-vdW-DF2 was 26% off, mostly too low, and misses). The 14 free-energy barriers to a layer's decomposition on metals were 51% off, mostly too high, which misses, and is no better than guessing one value for all (rev-vdW-DF2 was 50% off, and misses). The worst was four times too high, in a perfect layer that left its fragments no free site, and 3 more layers gave no value. The 10 chances that a precursor reacts at a collision were 4.2 decades off, too high in 8, which misses, and is no better than guessing one value for all (rev-vdW-DF2 was 4.0 decades off, too high in 8, and misses). About half of those references are our estimates from the dose that saturates a face, whereas the calculation is for its best site. The 12 chances that H₂ or CH₄ reacts at a collision with a metal were 1.6 decades off, too high in 12, which passes (rev-vdW-DF2 was 1.0 decades off, too high in 10, and passes). The 43 full layers' densities were 27% off, which misses. On metals the outcome was right for 42 of 43 molecules that react on heating, and 18 of 27 that leave whole, which misses. Another 5 of its slowest cases hadn't ended. No rate was checked for a precursor of Mo, Ru or Hf, on a native oxide, or for any precursor on a layer. The SiOCH slab may not be in its lowest form. ", "definitions": "Energies are electronic ones, in eV, with no zero-point term. A binding energy, a top and a reaction energy count from the surface and the molecule apart, and are negative where they lie lower. A reaction's top is its highest saddle, or what stands in for one, and its products may lie higher still. Its barrier is that top above the whole molecule's bound state, as it's given. No barrier was searched between that state and the gas or a path's start, so the desorption barrier is taken as the binding's size. A reaction's values are those of the site where its path was followed, and its product may lie lower at another. A table of the fastest reaction's rates takes each method's own fastest at each temperature. But on a layer each reaction's way in from the gas was followed too, and gives the top where it's the harder step. A layer's loss counts from the intact layer, with any co-reactant apart. It's that of one of the better-held molecules, so a weaker one may go sooner, and the last ones later. A method that has no value for it is given r²SCAN+rVV10's in the fates. Those and the uptakes are a freshly dosed layer's, before any co-reactant. A star marks what is bound to the surface, and ·H a molecule or ligand that has taken up a hydrogen.", "rates": {"about": "Rates are by transition-state theory, from each named method's energies on r²SCAN+rVV10's structures, with a value for each temperature. The spread is the range of the methods' logarithms. rev-vdW-DF2 and optB88-vdW are close kin, so their agreement shows little. Gases are ideal, with their translation, rigid rotation, symmetry number and spin. Calculated vibrations are r²SCAN+rVV10's harmonic ones, of the whole molecule and of the surface's light atoms that it engages. A small imaginary one counts as real, and any under 50 cm⁻¹ is raised to that. Estimated vibrations come from a rule of ours, which turns a gas's rigid motions into soft vibrations and is fitted to calculated ones, so their prefactors are only typical ones. On 919 calculated states, most of them outside that fit, it misses the free energy's thermal part by 12% on average (about 13-fold in a rate at 280 °C), and by far more with bulky ligands, so it's shifted to match a like calculated state where there is one. For a bulky precursor that is bonded or reacting on an insulator's layer, that shift instead comes from fits of ours to how tightly its structure is held, made on about 4,000 calculated states. With each face left out in turn, they miss those states' thermal part by 5% on average (about threefold in a rate at 250 °C). They're less sure in the most crowded states, and at a top that is no saddle. Every site is taken to cover 0.2 nm², to match the calculated one, to ignore its neighbours and to trap each molecule that strikes it while it's empty. Desorption follows from that by detailed balance. “At once” marks a constant over kT/h, about 10¹³ s⁻¹, where this theory fails and no spread is given. A reaction's rate is how fast an unreacted site is converted for good, if that were its only reaction. A product can fall back until its by-product leaves, or until a further step uses it up, which is assumed to take a second. Only the time that a site spends unreacted is counted, so a rate can exceed that step's. A layer's group that leaves as a molecule counts as lost only once it's in the gas. The rate includes the wait for a molecule, so it can't exceed the collisions, and methods that all reach that limit may still differ on the barrier. Tunnelling, other conformers and a weakly bound molecule's free gliding are left out, so the spread isn't the whole error. These are single steps on an ideal face, and not rates of growth.", "celsius": [150, 250, 350], "pressures_Pa": {"precursor": 10, "inhibitor": 100, "co-reactant": 100}}, "surfaces": {"oxidised W": {"is": "amorphous WO₃ with 4.1 OH per nm² (a model of tungsten's native oxide)", "note": "This is one patch of 1.5 nm² of one glass, whose sites differ from each other and from other patches'. All of its W is W(VI), where a real native oxide has lower oxides and the metal beneath it, which can take or give electrons.", "slab's_band_edges_from_the_vacuum_eV": {"r²SCAN+rVV10": {"highest_filled": -8.19, "lowest_empty": -5.36}, "HSE06-D3(BJ)": {"highest_filled": -8.97, "lowest_empty": -5.14}}}, "SiOCH": {"is": "methylated amorphous SiO₂ (a model of SiOCH), with 2.8 Si–CH₃ and 1.4 OH per nm²", "note": "This is one patch of 1.5 nm² of one glass, whose sites differ from each other and from other patches'. It has strained small rings, and hollows about 5 Å deep. Its methyls are all on top, where a real low-k film also has them inside, and often pores.", "slab's_band_edges_from_the_vacuum_eV": {"r²SCAN+rVV10": {"highest_filled": -7.73, "lowest_empty": -1.43}, "HSE06-D3(BJ)": {"highest_filled": -8.57, "lowest_empty": -1.24}}}}, "precursor_on_the_clean_surfaces": {"SiOCH": {"cell": "1.45 nm², 109 atoms before the gas, 1×1 k-points and 540 eV", "whole_molecule": {"shortest_distances_Å": {"its C to the face's H": 2.1}, "bader_charge_of_the_bound_molecule_e": 0.03, "binding_energy_eV": {"r²SCAN+rVV10": -0.84, "rev-vdW-DF2": -0.77, "optB88-vdW": -1.1, "HSE06-D3(BJ)": -0.97, "ωB97M-V": -0.9, "spread": "0.33 eV (39%)"}, "vibrations": "calculated", "desorption": {"log10_prefactor_per_second_at_250_C": 17.3, "log10_rate_constant_per_second": {"r²SCAN+rVV10": [8.6, 10.3, 11.4], "rev-vdW-DF2": [9.3, 10.9, 11.9], "optB88-vdW": [5.5, 7.8, 9.3], "HSE06-D3(BJ)": [7.0, 9.0, 10.3], "ωB97M-V": [7.8, 9.6, 10.8], "spread": [3.8, 3.1, 2.6]}}}, "fastest_reaction_by_r²SCAN+rVV10_at_250_C": {"equation": "O–H* + Ru(EtCp)₂ → O–Ru(EtCp)* + EtCpH", "doubts": ["Some of these results are doubtful; see the notes after them."], "sort": "exchange of its EtCp with the face's O–H", "lengths_at_its_top_Å": {"O–H, parting": 1.24, "H–C, forming": 1.35, "Ru–O, forming": 2.17}, "reaction_energy_with_the_by_product_in_the_gas_eV": {"r²SCAN+rVV10": 1.98, "rev-vdW-DF2": 1.89, "optB88-vdW": 1.57, "HSE06-D3(BJ)": 1.96, "ωB97M-V": 2.02, "spread": "0.45 eV (23%)"}, "desorption_barrier_of_the_by_product_eV": {"r²SCAN+rVV10": 1.73, "rev-vdW-DF2": 1.62, "optB88-vdW": 1.71, "HSE06-D3(BJ)": 1.57, "ωB97M-V": 1.57, "spread": "0.16 eV (9%)"}, "vibrations": "calculated", "log10_prefactor_per_second_at_250_C": 12.2, "notes_on_the_results": {"doubts": ["A stretch of its way has no located saddle, and a higher one may lie there."]}}}}, "inhibitor_on_the_clean_surfaces": {"oxidised W": {"cell": "1.46 nm², 105 atoms before the gas, 1×1 k-points and 540 eV", "doubts": ["Some of these results are doubtful; see the notes after them."], "whole_molecule": {"shortest_distances_Å": {"its O to the face's H": 1.56}, "bader_charge_of_the_bound_molecule_e": 0.1, "binding_energy_eV": {"r²SCAN+rVV10": -1.26, "rev-vdW-DF2": -1.13, "optB88-vdW": -1.41, "HSE06-D3(BJ)": -1.22, "ωB97M-V": -1.26, "spread": "0.28 eV (22%)"}, "vibrations": "calculated", "desorption": {"log10_prefactor_per_second_at_250_C": 19.9, "log10_rate_constant_per_second": {"r²SCAN+rVV10": [6.2, 8.8, 10.6], "rev-vdW-DF2": [7.7, 10.0, 11.6], "optB88-vdW": [4.3, 7.3, 9.3], "HSE06-D3(BJ)": [6.6, 9.2, 10.9], "ωB97M-V": [6.2, 8.8, 10.6], "spread": [3.4, 2.7, 2.3]}}}, "fastest_reaction_by_r²SCAN+rVV10_at_250_C": {"equation": "O–H* + Si(nPr)(OMe)₃ → O–Si(nPr)(OMe)₂* + MeOH", "doubts": ["Its top is the highest structure on the lowest way through all that DFT's search calculated, and may be no true saddle.", "Some of these results are doubtful; see the notes after them."], "sort": "exchange of its OMe with the face's O–H", "lengths_at_its_top_Å": {"O–H, parting": 2.2, "Si–O, parting": 1.78, "H–O, forming": 1.02, "Si–O, forming": 2.29}, "reaction_energy_with_the_by_product_in_the_gas_eV": {"r²SCAN+rVV10": -0.79, "rev-vdW-DF2": -0.71, "optB88-vdW": -0.94, "HSE06-D3(BJ)": -0.82, "ωB97M-V": -0.85, "spread": "0.23 eV (29%)"}, "the_same_with_the_product_settled_to_a_lower_form_which_the_rates_do_not_use_eV": {"r²SCAN+rVV10": -0.96, "rev-vdW-DF2": -0.86, "optB88-vdW": -1.09, "HSE06-D3(BJ)": -0.99, "ωB97M-V": -1.0, "spread": "0.23 eV (24%)"}, "desorption_barrier_of_the_by_product_eV": {"r²SCAN+rVV10": 0.96, "rev-vdW-DF2": 0.85, "optB88-vdW": 0.93, "HSE06-D3(BJ)": 0.76, "ωB97M-V": 0.82, "spread": "0.20 eV (21%)"}, "vibrations": "calculated and estimated", "log10_prefactor_per_second_at_250_C": 11.2, "notes_on_the_results": {"doubts": ["An approximate top stands in for its transition state, so its rate is rough."]}}, "other_reactions": [{"equation": "Si(nPr)(OMe)₃ → Si(nPr)(OMe)₂* + OMe*", "doubts": ["Some of these results are doubtful; see the notes after them."], "r²SCAN+rVV10": {"reaction_energy_eV": -1.35}, "notes_on_the_results": {"doubts": ["At 250 °C its product mostly falls back.", "Its saddle is DFT's version of a proposed path's top, and wasn't joined to the reactants and the product, so a higher one may lie on the way."]}}], "notes_on_the_results": {"doubts": ["D3's coefficients for W switch near these structures, by a step of about 0.13 eV for each such atom, so HSE06-D3(BJ)'s values are less sure."]}}, "SiOCH": {"cell": "1.45 nm², 109 atoms before the gas, 1×1 k-points and 540 eV", "whole_molecule": {"shortest_distances_Å": {"its O to the face's H": 1.65}, "bader_charge_of_the_bound_molecule_e": 0.04, "binding_energy_eV": {"r²SCAN+rVV10": -1.0, "rev-vdW-DF2": -0.93, "optB88-vdW": -1.26, "HSE06-D3(BJ)": -1.11, "ωB97M-V": -1.05, "spread": "0.33 eV (33%)"}, "vibrations": "calculated", "desorption": {"log10_prefactor_per_second_at_250_C": 19.6, "log10_rate_constant_per_second": {"r²SCAN+rVV10": [9.0, 11.0, 12.4], "rev-vdW-DF2": [9.8, 11.7, 12.9], "optB88-vdW": [5.8, 8.5, 10.3], "HSE06-D3(BJ)": [7.6, 9.9, 11.5], "ωB97M-V": [8.3, 10.5, 12.0], "spread": [4.0, 3.2, 2.6]}}}, "fastest_reaction_by_r²SCAN+rVV10_at_250_C": {"equation": "O–H* + Si(nPr)(OMe)₃ → O–Si(nPr)(OMe)₂* + MeOH", "doubts": ["Some of these results are doubtful; see the notes after them."], "sort": "exchange of its OMe with the face's O–H", "lengths_at_its_top_Å": {"O–H, parting": 1.46, "Si–O, parting": 1.82, "H–O, forming": 1.04, "Si–O, forming": 2.11}, "reaction_energy_with_the_by_product_in_the_gas_eV": {"r²SCAN+rVV10": -0.67, "rev-vdW-DF2": -0.62, "optB88-vdW": -0.88, "HSE06-D3(BJ)": -0.86, "ωB97M-V": -0.77, "spread": "0.26 eV (39%)"}, "desorption_barrier_of_the_by_product_eV": {"r²SCAN+rVV10": 0.34, "rev-vdW-DF2": 0.3, "optB88-vdW": 0.4, "HSE06-D3(BJ)": 0.33, "ωB97M-V": 0.34, "spread": "0.10 eV (29%)"}, "vibrations": "calculated", "log10_prefactor_per_second_at_250_C": 10.7, "notes_on_the_results": {"doubts": ["One of its bonds parts where no saddle was located, so its saddle is that of another stage."]}}}}, "inhibitor_layers": {"oxidised W": {"form": "a layer of SiC₅H₁₃O₂ from Si(nPr)(OMe)₃, held by Si–O bonds, in place of some of the face's H (Si(nPr)(OMe)₃ + H* → SiC₅H₁₃O₂* + CH₄O)", "doubts": ["Some of these results are doubtful; see the notes after them."], "molecules_in_the_cell": 3, "molecules_per_nm2": 2.0, "height_Å": 4.8, "bonds_to_the_face": {"Si–O": {"for_each_molecule": 1.0, "mean_Å": 1.64}}, "hydrogen_bonds": {"the face's O–H to its O": {"for_each_molecule": 0.3, "mean_Å": 1.74}}, "share_of_the_face_hidden_from_above": 0.86, "widest_opening_from_above_Å": 1.9, "widest_opening_with_one_missing_Å": 4.7, "face's_protons_left_in_the_cell": {"O–H": 3}, "energy_of_adding_the_first_eV": {"r²SCAN+rVV10": -0.96, "rev-vdW-DF2": -0.84, "optB88-vdW": -1.08, "HSE06-D3(BJ)": -0.95, "ωB97M-V": -0.99, "spread": "0.24 eV (25%)"}, "loss_by_heat": {"equation": "C₅H₁₃O₃Si* + H* → C₅H₁₄O₃Si", "doubts": ["Some of these results are doubtful; see the notes after them."], "reaction_energy_with_the_by_product_in_the_gas_eV": {"r²SCAN+rVV10": 2.54, "rev-vdW-DF2": 2.21, "optB88-vdW": 2.65, "HSE06-D3(BJ)": 2.22, "ωB97M-V": 2.7, "spread": "0.49 eV (19%)"}, "vibrations": "calculated", "log10_rate_per_molecule_per_second": {"r²SCAN+rVV10": [-9.8, -5.5, -2.6], "rev-vdW-DF2": [-7.6, -3.7, -1.1], "optB88-vdW": [-10.2, -4.6, -1.5], "HSE06-D3(BJ)": [-8.5, -4.5, -1.7], "ωB97M-V": [-11.6, -6.9, -3.7], "spread": [4.0, 3.2, 2.6]}, "notes_on_the_results": {"doubts": ["D3's coefficients for W switch near these structures, by a step of about 0.13 eV for each such atom, so HSE06-D3(BJ)'s values are less sure.", "The layer is crowded, in that its weakest molecule gains 0.3 eV less than a lone one in r²SCAN+rVV10. Any one molecule's loss can relieve that, so a fast loss may only thin the layer."]}}, "loss_by_H₂": {"equation": "C₅H₁₃O₃Si* + H₂ → C₅H₁₄O₃Si + H*", "doubts": ["Some of these results are doubtful; see the notes after them."], "reaction_energy_with_the_by_product_in_the_gas_eV": {"r²SCAN+rVV10": 2.27, "rev-vdW-DF2": 2.12, "optB88-vdW": 2.54, "HSE06-D3(BJ)": 2.2, "ωB97M-V": 2.19, "spread": "0.42 eV (19%)"}, "vibrations": "calculated", "log10_rate_per_molecule_per_second": {"r²SCAN+rVV10": [-21.4, -16.6, -13.4], "rev-vdW-DF2": [-20.8, -16.1, -13.0], "optB88-vdW": [-21.3, -16.6, -13.4], "HSE06-D3(BJ)": [-21.0, -16.3, -13.2], "ωB97M-V": [-23.4, -18.2, -14.8], "spread": [2.6, 2.1, 1.8]}, "notes_on_the_results": {"doubts": ["D3's coefficients for W switch near these structures, by a step of about 0.13 eV for each such atom, so HSE06-D3(BJ)'s values are less sure.", "The layer is crowded, in that its weakest molecule gains 0.3 eV less than a lone one in r²SCAN+rVV10. Any one molecule's loss can relieve that, so a fast loss may only thin the layer."]}}, "notes_on_the_results": {"doubts": ["D3's coefficients for W switch near these structures, by a step of about 0.13 eV for each such atom, so HSE06-D3(BJ)'s values are less sure."]}}, "SiOCH": {"form": "a layer of SiC₅H₁₃O₂ from Si(nPr)(OMe)₃, held by Si–O bonds, in place of some of the face's H (Si(nPr)(OMe)₃ + H* → SiC₅H₁₃O₂* + CH₄O)", "doubts": ["Some of these results are doubtful; see the notes after them."], "molecules_in_the_cell": 1, "molecules_per_nm2": 0.7, "height_Å": 3.7, "bonds_to_the_face": {"Si–O": {"for_each_molecule": 1.0, "mean_Å": 1.63}}, "share_of_the_face_hidden_from_above": 0.32, "widest_opening_from_above_Å": 8.2, "face's_protons_left_in_the_cell": {"O–H": 1}, "energy_of_adding_the_first_eV": {"r²SCAN+rVV10": -0.73, "rev-vdW-DF2": -0.69, "optB88-vdW": -0.93, "HSE06-D3(BJ)": -0.88, "ωB97M-V": -0.81, "spread": "0.24 eV (33%)"}, "notes_on_the_results": {"doubts": ["By r²SCAN+rVV10 this form wouldn't be taken up in 100 s at 100 Pa and then stay for a second, between 100 and 300 °C, so the layer may not form.", "The layer that we call full hides 32% of the face, not counting the face's own groups, and has an opening 8.2 Å wide. Molecules in another form might fill that."]}}}, "precursor_on_a_full_layer": {"oxidised W": {"cell": "1.46 nm², with 165 atoms in the slab and its layer, 1×1 k-points and a cutoff of 540 eV", "doubts": ["Some of these results are doubtful; see the notes after them."], "not_searched": ["The clean face's reaction Ru(EtCp)₂ → Ru(EtCp)* + EtCp* wasn't searched here.", "The clean face's reaction Ru(EtCp)₂ → C₁₄H₁₇Ru* + H*, by C–H scission wasn't searched here."], "whole_molecule": {"shortest_distances_Å": {"its H to an inhibitor's O": 2.32}, "height_of_its_Ru_above_the_undisturbed_layer's_highest_heavy_atom_Å": 1.0, "bader_charge_of_the_bound_molecule_e": 0.01, "binding_energy_eV": {"r²SCAN+rVV10": -0.78, "rev-vdW-DF2": -0.76, "optB88-vdW": -1.09, "HSE06-D3(BJ)": -0.88, "spread": "0.33 eV (42%)"}, "vibrations": "estimated", "desorption": {"log10_prefactor_per_second_at_250_C": 18.2, "log10_rate_constant_per_second": {"r²SCAN+rVV10": [10.2, 11.8, 12.8], "rev-vdW-DF2": [10.5, 12.0, 13.0], "optB88-vdW": [6.6, 8.8, 10.3], "HSE06-D3(BJ)": [9.1, 10.9, 12.0], "spread": [3.9, 3.2, 2.7]}}}, "fastest_reaction_by_r²SCAN+rVV10_at_250_C": {"equation": "O–H* + Ru(EtCp)₂ → O–Ru(EtCp)* + EtCpH", "doubts": ["Some of these results are doubtful; see the notes after them."], "sort": "exchange of its EtCp with the face's O–H", "reaction_energy_with_the_by_product_in_the_gas_eV": {"r²SCAN+rVV10": 2.56, "rev-vdW-DF2": 2.32, "optB88-vdW": 2.0, "HSE06-D3(BJ)": 2.25, "spread": "0.56 eV (22%)"}, "vibrations": "estimated", "notes_on_the_results": {"doubts": ["Its energy rises all the way to its products, with no transition state.", "The search drew one of the face's own O atoms 2.9 Å up, and the energies include that. No barrier to that was calculated.", "The search drew one of the face's own O atoms 3.0 Å up in the products, and the energies include that. No barrier to that was calculated.", "Other bonds changed too, or an inhibitor was pushed up, and the energies include that."]}}, "notes_on_the_results": {"doubts": ["D3's coefficients for W switch near these structures, by a step of about 0.13 eV for each such atom, so HSE06-D3(BJ)'s values are less sure."]}}, "SiOCH": "It wasn't calculated, since this layer isn't shown to stay at any of these temperatures, by any of the methods."}, "precursor_on_a_layer_with_one_molecule_missing": {"oxidised W": {"cell": "1.46 nm², with 145 atoms in the slab and its layer, 1×1 k-points and a cutoff of 540 eV", "doubts": ["Some of these results are doubtful; see the notes after them."], "not_searched": ["The clean face's reaction Ru(EtCp)₂ → Ru(EtCp)* + EtCp* wasn't searched here.", "The clean face's reaction Ru(EtCp)₂ → C₁₄H₁₇Ru* + H*, by C–H scission wasn't searched here."], "whole_molecule": {"shortest_distances_Å": {"its H to the face's O": 2.47}, "height_of_its_Ru_above_the_undisturbed_layer's_highest_heavy_atom_Å": -0.7, "bader_charge_of_the_bound_molecule_e": 0.14, "binding_energy_eV": {"r²SCAN+rVV10": -1.04, "rev-vdW-DF2": -1.0, "optB88-vdW": -1.4, "HSE06-D3(BJ)": -1.17, "spread": "0.40 eV (38%)"}, "vibrations": "estimated", "desorption": {"log10_prefactor_per_second_at_250_C": 18.2, "log10_rate_constant_per_second": {"r²SCAN+rVV10": [7.2, 9.3, 10.8], "rev-vdW-DF2": [7.7, 9.7, 11.1], "optB88-vdW": [2.9, 5.9, 7.9], "HSE06-D3(BJ)": [5.6, 8.1, 9.7], "spread": [4.8, 3.8, 3.2]}}}, "notes_on_the_results": {"doubts": ["D3's coefficients for W switch near these structures, by a step of about 0.13 eV for each such atom, so HSE06-D3(BJ)'s values are less sure."]}}, "SiOCH": "It wasn't calculated, since this layer isn't shown to stay at any of these temperatures, by any of the methods."}, "comparison": {"about": "These are calculated steps on ideal slabs, and no forecast of whether or where a film grows, even where the methods agree. A rule that we built on such steps called 22 of 50 published cases of selective deposition rightly (44%), where always saying “no selectivity” gets 25. What follows comes from the same states as the rates above. The precursor's uptake is how often an empty site gains it for at least a second. Where the bound molecule stays that long, every collision is assumed to count, less any that a calculated saddle before that state turns back. Otherwise it's the collisions times the chance of its likeliest reaction that leaves its central atom there. It has a range where a product can fall back or carry that atom off, or where the whole molecule, if it ignored its neighbours, would fill most sites but leaves within a second, as the further step that uses that state up takes a second or no time. Where r²SCAN+rVV10 has a by-product leave within that second, its calculated exit is the further step, and gives no range. By our own criterion the inhibitor stays where a lone molecule takes the layer's form within 100 s at 100 Pa, and then can't return to the gas within a second. A form that loses an H to a metal, or an acidic one to a bare metallic nitride's N or a metal's adsorbed O (whose hop to the metal is assumed), stays instead unless it's over 0.2 eV uphill in free energy, with that H adsorbed or gone as H₂ at 0.1 Pa, and always where we lack the H's energy. The layer is then taken to be complete, unless heat removes one of its molecules, or takes one over the top of a scission on a metal (other than a β hydrogen's), within a second, which may only thin it, and the precursor then has no rate. Nor has it where a form that wouldn't last crosses such a top, or loses one of two fragments other than H, sooner than it returns to the gas. Otherwise, where no form stays the surface is taken to be clean, though a few molecules may still break there, and where only another form does, whose layer wasn't calculated, the precursor has no rate. A layer is full by our own cut-off on what a further molecule gains, and a missing molecule's site is as it was before the inhibitor came. Further bonds, cross-links and reactions of a molecule's leftover ligands are left out, and only a few sorts of loss were searched. A form that has given off a by-product is assumed not to return, though on a hydroxylated oxide it might, by taking a neighbouring OH's proton.", "the_inhibitor's_fate": {"oxidised W": {"r²SCAN+rVV10": ["stays", "stays", "stays"], "rev-vdW-DF2": ["stays", "stays", "stays"], "optB88-vdW": ["stays", "stays", "stays"], "HSE06-D3(BJ)": ["stays", "stays", "stays"], "ωB97M-V": ["stays", "stays", "stays"]}, "SiOCH": {"r²SCAN+rVV10": ["reacts too slowly to stay", "reacts too slowly to stay", "reacts too slowly to stay"], "rev-vdW-DF2": ["reacts too slowly to stay", "reacts too slowly to stay", "reacts too slowly to stay"], "optB88-vdW": ["reacts too slowly to stay", "reacts too slowly to stay", "reacts too slowly to stay"], "HSE06-D3(BJ)": ["reacts too slowly to stay", "reacts too slowly to stay", "reacts too slowly to stay"], "ωB97M-V": ["reacts too slowly to stay", "reacts too slowly to stay", "reacts too slowly to stay"]}}, "log10_of_the_precursor's_uptake_on_oxidised W_over_that_on_SiOCH": {"without the inhibitor": {"r²SCAN+rVV10": ["8.9 to 12.9", 10.7, 9.1], "rev-vdW-DF2": ["8.9 to 11.8", 9.6, 8.2], "optB88-vdW": ["7.3 to 18.1", 9.1, 7.7], "HSE06-D3(BJ)": ["10.0 to 13.4", 10.9, 9.3], "spread": [6.3, 1.8, 1.6]}}, "at_250_C": {"the inhibitor": "By r²SCAN+rVV10, on oxidised W the inhibitor stays, and on SiOCH it reacts too slowly to stay. On oxidised W the inhibitor's own barrier is rough, as its top is no saddle. On oxidised W each of its molecules keeps a reactive group on its Si, whose further reactions are left out.", "without the inhibitor": "By r²SCAN+rVV10, on oxidised W the precursor is taken up by reacting (O–H* + Ru(EtCp)₂ → O–Ru(EtCp)* + EtCpH), at about 10^-4 s⁻¹. On oxidised W that reaction may have an easier way than the one that is given, so the rate may be too low. On SiOCH the precursor is taken up by reacting (O–H* + Ru(EtCp)₂ → O–Ru(EtCp)* + EtCpH), at under 10^-10 s⁻¹. On SiOCH part of that reaction's way has no calculated top, so the rate may be too high. Its calculated uptake is at least tenfold faster on oxidised W by all 4 methods."}}, "run_times": {"about": "Measured hours of all the calculations that this pair draws on, most of which other records share. A card is a GPU.", "programs": ["dft", "dft", "PET-MAD-S 1.6.0", "dft-python", "simple-dftd3 1.7"], "r²SCAN+rVV10": {"core_hours": 1554.94, "card_hours": 0.06}, "rev-vdW-DF2": {"core_hours": 47.28}, "optB88-vdW": {"core_hours": 49.62}, "HSE06-D3(BJ)": {"core_hours": 172.27, "card_hours": 0.15}, "ωB97M-V": {"core_hours": 545.01, "card_hours": 0.2}, "searches, and other runs": {"core_hours": 791.37, "card_hours": 0.35}}}